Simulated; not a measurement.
{"formula": "TlAg2PtBr8", "space_group": "P-1", "property": "Bader charges", "method": {"name": "r²SCAN+rVV10, with Bader's analysis of the density", "program": "our DFT code", "known_error": "In our tests on over 100 crystals, our DFT code's and VASP's mean charges of an element differed by 0.01 e in the median, and by about 0.3 e at most, in perchlorates, where our DFT code's match a calculation with all the electrons."}, "notes": ["Sites are numbered by element in the order of the structure's list, and are given only where an element's atoms differ by 0.05 e or more.", "A Bader charge is not an oxidation state: in a salt it's usually smaller, and in an alloy it also counts how the atoms share the space.", "Our own script averages the atoms' charges, and gives any maximum of the density on a bond between two like atoms of a non-metal or metalloid to those atoms.", "Electrons between the atoms, as in an electride, count as an atom's unless the density has a maximum there.", "The values leave out spin–orbit coupling."], "caution": "The crystal's structure or ground state is in some doubt; see the notes after the results.", "structure": {"cell": {"a": 6.24, "b": 6.434, "c": 8.532, "alpha": 85.26, "beta": 84.46, "gamma": 88.27}, "sites": [["Tl", "1a", 0, 0, 0], ["Ag", "2i", 0.4083, 0.443, 0.2423], ["Pt", "1b", 0, 0, 0.5], ["Br", "2i", 0.1886, 0.7877, 0.706], ["Br", "2i", 0.2594, 0.8651, 0.2895], ["Br", "2i", 0.2377, 0.2979, 0.5213], ["Br", "2i", 0.3064, 0.3314, 0.9635]], "relaxed_in": "r²SCAN+rVV10", "starting_structure": "a calculated one from the Alexandria database"}, "values": {"mean_charges_e": {"Tl": 0.83, "Ag": 0.55, "Pt": 0.65, "Br": -0.32}, "charges_of_unlike_sites_e": {"Br1": -0.3, "Br2": -0.3, "Br3": -0.28, "Br4": -0.42}, "mean_basin_volumes_Å3": {"Tl": 27.3, "Ag": 21.2, "Pt": 16.3, "Br": 31.7}}, "ground_state": {"method": "r²SCAN+rVV10", "program": "our DFT code", "energy_above_hull_meV_per_atom": 74, "magnetic_order": "none"}, "notes_on_the_results": {"notes": ["The remaining notes are on the crystal's structure and ground state.", "The ground state's Fermi level lies about 0.3 eV below a gap of about 0.3 eV, with 1 hole between them for every 12 atoms.", "In our runs, under 1% of the halogen-rich crystals that began from a measured structure were metals without moments. So the real crystal may distort, split its valences or take moments, and have a gap, though HSE06 seldom opened one in such a metal's own structure."]}, "run_times": {"this_property": ["Our DFT code, r²SCAN+rVV10 single point with Bader charges (12 atoms, 280 k-points): 23 s on 16 vCPUs (Intel Xeon)."]}}